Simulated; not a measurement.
{"formula": "Sr2Pt3Si5", "space_group": "Ibam", "property": "plasma frequency and Fermi velocity", "method": {"name": "r²SCAN", "program": "The DFT code and BoltzTraP2 26.3.1", "known_error": "In our tests on 28 metals, its plasma frequencies missed the measured ones by 13% in the median and were mostly too high, most of all in the magnets Fe and FeSn, at 1.7 and 2.6 times the measured."}, "notes": ["BoltzTraP2 interpolated the bands from 5067 irreducible k-points. The sums over the Fermi surface are at 300 K, without spin–orbit coupling. The plasma frequency is Drude's, unscreened. All electrons are taken to have one mean free path λ, which isn't calculated. Correlations that make electrons heavier are left out."], "values": {"plasma_frequency_eV": 3.37, "rms_fermi_velocity_1e5_m_per_s": 5.26, "resistivity_times_mean_free_path_1e-16_ohm_m2": 24.3, "lowest_plasma_frequency_eV": 2.89, "highest_plasma_frequency_eV": 3.8, "resistivity_times_mean_free_path_along_best_axis_1e-16_ohm_m2": 19.8, "resistivity_times_mean_free_path_along_worst_axis_1e-16_ohm_m2": 30.4}, "structure": {"cell": {"a": 10.113, "b": 11.859, "c": 6.046}, "sites": [["Sr", "8j", 0.236, 0.3716, 0], ["Pt", "4a", 0, 0, 0.25], ["Pt", "8j", 0.1131, 0.6343, 0], ["Si", "4b", 0.5, 0, 0.25], ["Si", "8g", 0, 0.2334, 0.25], ["Si", "8j", 0.1444, 0.1134, 0]], "relaxed_in": "r²SCAN", "starting_structure": "a calculated one from the Alexandria database"}, "ground_state": {"method": "r²SCAN", "program": "dft", "energy_above_hull_meV_per_atom": 0, "magnetic_order": "none"}, "notes_on_the_results": {"notes": ["The plasma frequency is 3.80 eV along c, 3.36 along b and 2.89 along a, with a root mean square of 3.37. On their own k-mesh, these sums have 0.28 states per eV and atom at the Fermi level.", "The resistivity times λ is 19.8 × 10⁻¹⁶ Ω m² along c, 24.8 along b and 30.4 along a, with a harmonic mean of 24.3."]}, "run_times": {"this_property": ["r²SCAN single point with band energies, 16 runs (20 atoms, 144 k-points): from 13 s (bands at 51 k-points) to 2.7 min (bands at 320 k-points) on 16 vCPUs, summing to 17 min.", "BoltzTraP2, band interpolation and Boltzmann transport, 5 runs (20 atoms, 7 bands): from 3 s (51 irreducible k-points) to 15 s (1,718 irreducible k-points) on 4 vCPUs (AMD EPYC), summing to 29 s.", "BoltzTraP2, band interpolation and Boltzmann transport (20 atoms, 7 bands, 5,067 irreducible k-points): 78 s on 32 vCPUs (AMD EPYC).", "Together these used 5.2 vCPU-hours."]}}